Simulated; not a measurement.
{"material": "amorphous B₀.₈Ga₀.₂O₁.₅ on GaN", "family": "amorphous insulators on GaN and silicon carbide", "design": {"channel": "GaN", "host": "B", "guest": "Ga", "share": 0.2, "nitrogen": 0}, "what": "one periodic stack of amorphous B₀.₈Ga₀.₂O₁.₅ and GaN(0001), with two interfaces", "formula": "Ga131B43H18N120O90", "method": "Quenched from the melt with the learned potential PET-MAD, and partly relaxed in r²SCAN with the channel's inner planes held. The barriers use this stack's line-up, HSE06 edges for the channel, and dielectric-dependent PBE0 edges for the vibrating glass. The channel is two mirrored halves, whose backs are capped with hydrogen and face each other across a gap.", "check_against_measurements": {"summary": "Barriers for holes were compared with 18 photoemission values from three groups, mostly of simple oxides on GaN. A change of insulator within one group's values was 0.63 eV off, against 1.03 eV for predicting no change, but among the metal oxides alone it was hardly better than predicting no change. Barriers for electrons failed the same check (1.6 eV off, no better than no change), and oxynitrides, the interface's own dipole and the other properties are unchecked.", "properties": {"barrier for holes": {"bar": "missed, with an error in a change of 0.63 eV, where 0.5 was allowed and predicting no change gives 1.03", "least_change_taken_as_resolved": "0.65 eV"}}, "failed": {"barrier for electrons": "an error in a change of 1.63 eV, against a bar of 0.50 and 1.60 for predicting no change"}}, "known_limit": "Against 12 measured cases on GaN and SiC, ten of this method's conduction edges were within about 0.8 eV, as often high as low. MgO's was about 3 eV too low, and that of an oxide of Al and Ti 1.5 eV too high. So a change in the barrier for electrons between insulators was no better than predicting none.", "caveats": ["By our own rule, a cell is partly crystallised if its cations' strongest Bragg peak is over half a perfect crystal's. Glassy ones have 0.15 to 0.4 of it, and some lie between.", "The hybrid's gaps of these glasses can miss those of real films by about 2 eV either way. Silica's is 9.9 eV against a measured 8.9 (Afanas'ev and Stesmans, 2000), and MgO's barriers on GaN are 2.3 eV for holes and 0.1 for electrons, against a measured 1.2 and 2.8 (Supardan and colleagues, 2019)."], "quench_ps": 13.8, "partly_crystallised": false, "strongest_bragg_peak_of_the_cations": 0.142, "barriers_ev": {"electrons": 3.598, "holes": 1.766}, "r2scan_gap_at_one_k_point_ev": 1.654, "largest_force_left_ev_angstrom": 0.056, "structure_from_learned_potential": {"lattice_angstrom": [[9.567, 5.524, 0.0], [-9.567, 5.524, 0.0], [0.0, 0.0, 47.931]], "sites_fractional": [["Ga", 0.0035, 0.5054, 0.5854], ["Ga", 0.1695, 0.8372, 0.5833], ["Ga", 0.0031, 0.9977, 0.5847], ["Ga", 0.1561, 0.3258, 0.5859], ["Ga", 0.3461, 0.6686, 0.5867], ["Ga", 0.3482, 0.1676, 0.5831], ["Ga", 0.5017, 0.4973, 0.5852], ["Ga", 0.6673, 0.8357, 0.5837], ["Ga", 0.4966, 0.9974, 0.5871], ["Ga", 0.6665, 0.3227, 0.5863], ["Ga", 0.8327, 0.6646, 0.5834], ["Ga", 0.8442, 0.1824, 0.5868], ["N", 0.1758, 0.67, 0.574], ["N", 0.336, 0.9975, 0.57], ["N", 0.173, 0.1658, 0.5741], ["N", 0.329, 0.4917, 0.5735], ["N", 0.503, 0.8348, 0.5713], ["N", 0.509, 0.3375, 0.5703], ["N", 0.6662, 0.6674, 0.5719], ["N", 0.8381, 0.0054, 0.5739], ["N", 0.666, 0.1569, 0.5723], ["N", 0.8323, 0.499, 0.572], ["N", 0.9986, 0.8309, 0.5708], ["N", 0.0032, 0.3427, 0.5702], ["Ga", 0.1682, 0.6666, 0.5319], ["Ga", 0.3346, 0.9996, 0.5303], ["Ga", 0.1681, 0.1671, 0.5316], ["Ga", 0.3325, 0.4988, 0.5319], ["Ga", 0.4999, 0.8341, 0.5311], ["Ga", 0.5022, 0.3345, 0.5306], ["Ga", 0.6663, 0.6663, 0.531], ["Ga", 0.8336, 0.0013, 0.5318], ["Ga", 0.666, 0.1648, 0.5317], ["Ga", 0.8326, 0.499, 0.5314], ["Ga", 0.9997, 0.8328, 0.5304], ["Ga", 0.9998, 0.3344, 0.5305], ["N", 0.0, 0.5, 0.5178], ["N", 0.1667, 0.8333, 0.5178], ["N", 0.0, 0.0, 0.5178], ["N", 0.1667, 0.3333, 0.5178], ["N", 0.3333, 0.6667, 0.5178], ["N", 0.3333, 0.1667, 0.5178], ["N", 0.5, 0.5, 0.5178], ["N", 0.6667, 0.8333, 0.5178], ["N", 0.5, 0.0, 0.5178], ["N", 0.6667, 0.3333, 0.5178], ["N", 0.8333, 0.6667, 0.5178], ["N", 0.8333, 0.1667, 0.5178], ["Ga", 0.0, 0.5, 0.477], ["Ga", 0.1667, 0.8333, 0.477], ["Ga", 0.0, 0.0, 0.477], ["Ga", 0.1667, 0.3333, 0.477], ["Ga", 0.3333, 0.6667, 0.477], ["Ga", 0.3333, 0.1667, 0.477], ["Ga", 0.5, 0.5, 0.477], ["Ga", 0.6667, 0.8333, 0.477], ["Ga", 0.5, 0.0, 0.477], ["Ga", 0.6667, 0.3333, 0.477], ["Ga", 0.8333, 0.6667, 0.477], ["Ga", 0.8333, 0.1667, 0.477], ["N", 0.1667, 0.6667, 0.4637], ["N", 0.3333, 1.0, 0.4637], ["N", 0.1667, 0.1667, 0.4637], ["N", 0.3333, 0.5, 0.4637], ["N", 0.5, 0.8333, 0.4637], ["N", 0.5, 0.3333, 0.4637], ["N", 0.6667, 0.6667, 0.4637], ["N", 0.8333, 1.0, 0.4637], ["N", 0.6667, 0.1667, 0.4637], ["N", 0.8333, 0.5, 0.4637], ["N", 0.0, 0.8333, 0.4637], ["N", 1.0, 0.3333, 0.4637], ["Ga", 0.1667, 0.6667, 0.4228], ["Ga", 0.3333, 1.0, 0.4228], ["Ga", 0.1667, 0.1667, 0.4228], ["Ga", 0.3333, 0.5, 0.4228], ["Ga", 0.5, 0.8333, 0.4228], ["Ga", 0.5, 0.3333, 0.4228], ["Ga", 0.6667, 0.6667, 0.4228], ["Ga", 0.8333, 1.0, 0.4228], ["Ga", 0.6667, 0.1667, 0.4228], ["Ga", 0.8333, 0.5, 0.4228], ["Ga", 0.0, 0.8333, 0.4228], ["Ga", 1.0, 0.3333, 0.4228], ["N", 0.0, 0.5, 0.4095], ["N", 0.1667, 0.8333, 0.4095], ["N", 0.0, 0.0, 0.4095], ["N", 0.1667, 0.3333, 0.4095], ["N", 0.3333, 0.6667, 0.4095], ["N", 0.3333, 0.1667, 0.4095], ["N", 0.5, 0.5, 0.4095], ["N", 0.6667, 0.8333, 0.4095], ["N", 0.5, 0.0, 0.4095], ["N", 0.6667, 0.3333, 0.4095], ["N", 0.8333, 0.6667, 0.4095], ["N", 0.8333, 0.1667, 0.4095], ["Ga", 0.0, 0.5, 0.3686], ["Ga", 0.1667, 0.8333, 0.3686], ["Ga", 0.0, 0.0, 0.3686], ["Ga", 0.1667, 0.3333, 0.3686], ["Ga", 0.3333, 0.6667, 0.3686], ["Ga", 0.3333, 0.1667, 0.3686], ["Ga", 0.5, 0.5, 0.3686], ["Ga", 0.6667, 0.8333, 0.3686], ["Ga", 0.5, 0.0, 0.3686], ["Ga", 0.6667, 0.3333, 0.3686], ["Ga", 0.8333, 0.6667, 0.3686], ["Ga", 0.8333, 0.1667, 0.3686], ["N", 0.1667, 0.6667, 0.3553], ["N", 0.3333, 1.0, 0.3553], ["N", 0.1667, 0.1667, 0.3553], ["N", 0.3333, 0.5, 0.3553], ["N", 0.5, 0.8333, 0.3553], ["N", 0.5, 0.3333, 0.3553], ["N", 0.6667, 0.6667, 0.3553], ["N", 0.8333, 1.0, 0.3553], ["N", 0.6667, 0.1667, 0.3553], ["N", 0.8333, 0.5, 0.3553], ["N", 0.0, 0.8333, 0.3553], ["N", 1.0, 0.3333, 0.3553], ["H", 0.3333, 1.0, 0.334], ["H", 0.1667, 0.1667, 0.334], ["H", 0.3333, 0.5, 0.334], ["H", 0.5, 0.8333, 0.334], ["H", 0.6667, 0.6667, 0.334], ["H", 0.6667, 0.1667, 0.334], ["H", 0.8333, 0.5, 0.334], ["H", 0.0, 0.8333, 0.334], ["H", 1.0, 0.3333, 0.334], ["Ga", 0.0052, 0.4942, 0.0005], ["Ga", 0.167, 0.826, 0.0028], ["Ga", 0.998, 0.9998, 0.0022], ["Ga", 0.1596, 0.3303, 0.0017], ["Ga", 0.3406, 0.6678, 0.9969], ["Ga", 0.3281, 0.1657, 0.0008], ["Ga", 0.4936, 0.5064, 0.0003], ["Ga", 0.6638, 0.8358, 0.9996], ["Ga", 0.4914, 0.0062, 0.9984], ["Ga", 0.6628, 0.3347, 0.9999], ["Ga", 0.8307, 0.6624, 0.9993], ["Ga", 0.8284, 0.1614, 0.0015], ["N", 0.1689, 0.6617, 0.0139], ["N", 0.3262, 0.999, 0.0143], ["N", 0.1641, 0.1665, 0.0141], ["N", 0.323, 0.4966, 0.0144], ["N", 0.5002, 0.8406, 0.0122], ["N", 0.4945, 0.3362, 0.0127], ["N", 0.6696, 0.6693, 0.0125], ["N", 0.8305, 0.9952, 0.0144], ["N", 0.6621, 0.1678, 0.0127], ["N", 0.8374, 0.5003, 0.0122], ["N", 0.9974, 0.8287, 0.0125], ["N", 0.9925, 0.3248, 0.0149], ["Ga", 0.1677, 0.6652, 0.0541], ["Ga", 0.3332, 0.0, 0.0547], ["Ga", 0.167, 0.1673, 0.0547], ["Ga", 0.3318, 0.5003, 0.0544], ["Ga", 0.4994, 0.8341, 0.0533], ["Ga", 0.4993, 0.3341, 0.0539], ["Ga", 0.6675, 0.6675, 0.0539], ["Ga", 0.8325, 0.9991, 0.0547], ["Ga", 0.6657, 0.1666, 0.0538], ["Ga", 0.8346, 0.5003, 0.0537], ["Ga", 0.9994, 0.8322, 0.0542], ["Ga", 0.9992, 0.3323, 0.0549], ["N", 0.0, 0.5, 0.0675], ["N", 0.1667, 0.8333, 0.0675], ["N", 0.0, 0.0, 0.0675], ["N", 0.1667, 0.3333, 0.0675], ["N", 0.3333, 0.6667, 0.0675], ["N", 0.3333, 0.1667, 0.0675], ["N", 0.5, 0.5, 0.0675], ["N", 0.6667, 0.8333, 0.0675], ["N", 0.5, 0.0, 0.0675], ["N", 0.6667, 0.3333, 0.0675], ["N", 0.8333, 0.6667, 0.0675], ["N", 0.8333, 0.1667, 0.0675], ["Ga", 0.0, 0.5, 0.1084], ["Ga", 0.1667, 0.8333, 0.1084], ["Ga", 0.0, 0.0, 0.1084], ["Ga", 0.1667, 0.3333, 0.1084], ["Ga", 0.3333, 0.6667, 0.1084], ["Ga", 0.3333, 0.1667, 0.1084], ["Ga", 0.5, 0.5, 0.1084], ["Ga", 0.6667, 0.8333, 0.1084], ["Ga", 0.5, 0.0, 0.1084], ["Ga", 0.6667, 0.3333, 0.1084], ["Ga", 0.8333, 0.6667, 0.1084], ["Ga", 0.8333, 0.1667, 0.1084], ["N", 0.1667, 0.6667, 0.1217], ["N", 0.3333, 1.0, 0.1217], ["N", 0.1667, 0.1667, 0.1217], ["N", 0.3333, 0.5, 0.1217], ["N", 0.5, 0.8333, 0.1217], ["N", 0.5, 0.3333, 0.1217], ["N", 0.6667, 0.6667, 0.1217], ["N", 0.8333, 1.0, 0.1217], ["N", 0.6667, 0.1667, 0.1217], ["N", 0.8333, 0.5, 0.1217], ["N", 0.0, 0.8333, 0.1217], ["N", 1.0, 0.3333, 0.1217], ["Ga", 0.1667, 0.6667, 0.1626], ["Ga", 0.3333, 1.0, 0.1626], ["Ga", 0.1667, 0.1667, 0.1626], ["Ga", 0.3333, 0.5, 0.1626], ["Ga", 0.5, 0.8333, 0.1626], ["Ga", 0.5, 0.3333, 0.1626], ["Ga", 0.6667, 0.6667, 0.1626], ["Ga", 0.8333, 1.0, 0.1626], ["Ga", 0.6667, 0.1667, 0.1626], ["Ga", 0.8333, 0.5, 0.1626], ["Ga", 0.0, 0.8333, 0.1626], ["Ga", 1.0, 0.3333, 0.1626], ["N", 0.0, 0.5, 0.1759], ["N", 0.1667, 0.8333, 0.1759], ["N", 0.0, 0.0, 0.1759], ["N", 0.1667, 0.3333, 0.1759], ["N", 0.3333, 0.6667, 0.1759], ["N", 0.3333, 0.1667, 0.1759], ["N", 0.5, 0.5, 0.1759], ["N", 0.6667, 0.8333, 0.1759], ["N", 0.5, 0.0, 0.1759], ["N", 0.6667, 0.3333, 0.1759], ["N", 0.8333, 0.6667, 0.1759], ["N", 0.8333, 0.1667, 0.1759], ["Ga", 0.0, 0.5, 0.2167], ["Ga", 0.1667, 0.8333, 0.2167], ["Ga", 0.0, 0.0, 0.2167], ["Ga", 0.1667, 0.3333, 0.2167], ["Ga", 0.3333, 0.6667, 0.2167], ["Ga", 0.3333, 0.1667, 0.2167], ["Ga", 0.5, 0.5, 0.2167], ["Ga", 0.6667, 0.8333, 0.2167], ["Ga", 0.5, 0.0, 0.2167], ["Ga", 0.6667, 0.3333, 0.2167], ["Ga", 0.8333, 0.6667, 0.2167], ["Ga", 0.8333, 0.1667, 0.2167], ["N", 0.1667, 0.6667, 0.2301], ["N", 0.3333, 1.0, 0.2301], ["N", 0.1667, 0.1667, 0.2301], ["N", 0.3333, 0.5, 0.2301], ["N", 0.5, 0.8333, 0.2301], ["N", 0.5, 0.3333, 0.2301], ["N", 0.6667, 0.6667, 0.2301], ["N", 0.8333, 1.0, 0.2301], ["N", 0.6667, 0.1667, 0.2301], ["N", 0.8333, 0.5, 0.2301], ["N", 0.0, 0.8333, 0.2301], ["N", 1.0, 0.3333, 0.2301], ["H", 0.3333, 1.0, 0.2514], ["H", 0.1667, 0.1667, 0.2514], ["H", 0.3333, 0.5, 0.2514], ["H", 0.5, 0.8333, 0.2514], ["H", 0.6667, 0.6667, 0.2514], ["H", 0.6667, 0.1667, 0.2514], ["H", 0.8333, 0.5, 0.2514], ["H", 0.0, 0.8333, 0.2514], ["H", 1.0, 0.3333, 0.2514], ["B", 0.7102, 0.1721, 0.9145], ["O", 0.0776, 0.7206, 0.7631], ["O", 0.8523, 0.3656, 0.8512], ["O", 0.0967, 0.9577, 0.9177], ["O", 0.0048, 0.226, 0.6149], ["B", 0.2508, 0.7734, 0.9475], ["O", 0.347, 0.8288, 0.6671], ["O", 0.1771, 0.8891, 0.62], ["O", 0.8755, 0.9251, 0.6793], ["O", 0.829, 0.4686, 0.7327], ["Ga", 0.3222, 0.7138, 0.8938], ["B", 0.281, 0.0538, 0.7192], ["B", 0.8144, 0.8196, 0.7508], ["O", 0.7249, 0.2001, 0.8867], ["O", 0.7012, 0.012, 0.7421], ["O", 0.3026, 0.3648, 0.6396], ["O", 0.0245, 0.7258, 0.6999], ["O", 0.0174, 0.8046, 0.843], ["B", 0.1598, 0.8849, 0.838], ["O", 0.8846, 0.7812, 0.7323], ["B", 0.139, 0.3216, 0.8452], ["O", 0.6583, 0.3938, 0.9646], ["O", 0.0898, 0.3428, 0.8205], ["O", 0.6668, 0.8813, 0.9591], ["O", 0.7872, 0.4783, 0.6496], ["O", 0.4544, 0.2877, 0.6555], ["O", 0.9699, 0.551, 0.8195], ["B", 0.1071, 0.4132, 0.9496], ["O", 0.9999, 0.9596, 0.6244], ["O", 0.3927, 0.7742, 0.7341], ["B", 0.2312, 0.3377, 0.6653], ["Ga", 0.0003, 0.8911, 0.7032], ["O", 0.4241, 0.843, 0.8688], ["O", 0.7677, 0.502, 0.9234], ["B", 0.3355, 0.6228, 0.8068], ["O", 0.4545, 0.6513, 0.7651], ["Ga", 0.4359, 0.8955, 0.7069], ["O", 0.2764, 0.3841, 0.8533], ["O", 0.4461, 0.6569, 0.9088], ["O", 0.8474, 0.6952, 0.9563], ["O", 0.9482, 0.376, 0.8971], ["B", 0.5953, 0.6171, 0.6755], ["O", 0.424, 0.1428, 0.9199], ["O", 0.8615, 0.0922, 0.6522], ["O", 0.1569, 0.8075, 0.9631], ["B", 0.4032, 0.4568, 0.7092], ["B", 0.9412, 0.7201, 0.8644], ["Ga", 0.026, 0.8476, 0.9481], ["B", 0.4677, 0.298, 0.7366], ["O", 0.4132, 0.6611, 0.6216], ["O", 0.7345, 0.6584, 0.6647], ["O", 0.0863, 0.2637, 0.663], ["B", 0.7158, 0.3842, 0.9402], ["O", 0.4676, 0.0684, 0.9635], ["B", 0.0107, 0.9175, 0.8948], ["O", 0.4541, 0.3673, 0.911], ["O", 0.3385, 0.7456, 0.9623], ["B", 0.3752, 0.0841, 0.8599], ["O", 0.3864, 0.5402, 0.816], ["O", 0.1424, 0.3151, 0.9619], ["B", 0.493, 0.9476, 0.8507], ["O", 0.4685, 0.9303, 0.6235], ["B", 0.3945, 0.496, 0.8423], ["O", 0.412, 0.2077, 0.8736], ["B", 0.8677, 0.2742, 0.7736], ["Ga", 0.5046, 0.5329, 0.8948], ["O", 0.2346, 0.9952, 0.8561], ["B", 0.5885, 0.7297, 0.7742], ["Ga", 0.1487, 0.1583, 0.942], ["O", 0.7182, 0.2664, 0.9339], ["O", 0.4309, 0.0658, 0.6583], ["O", 0.7543, 0.2778, 0.7641], ["O", 0.8722, 0.9569, 0.7577], ["B", 0.8524, 0.4316, 0.6307], ["O", 0.7684, 0.3067, 0.6174], ["B", 0.0874, 0.4272, 0.8006], ["B", 0.4098, 0.6613, 0.7381], ["O", 0.84, 0.6863, 0.6232], ["O", 0.1519, 0.4572, 0.9233], ["O", 0.2878, 0.3707, 0.69], ["B", 0.7807, 0.5937, 0.6454], ["Ga", 0.9556, 0.6475, 0.7359], ["O", 0.4717, 0.6049, 0.9712], ["B", 0.4053, 0.1236, 0.9479], ["O", 0.1336, 0.2138, 0.9076], ["O", 0.0992, 0.9112, 0.6634], ["B", 0.7183, 0.0418, 0.7144], ["O", 0.665, 0.8157, 0.624], ["B", 0.8667, 0.0473, 0.679], ["O", 0.536, 0.4752, 0.6223], ["B", 0.4347, 0.3799, 0.6392], ["Ga", 0.8234, 0.8397, 0.6431], ["B", 0.4187, 0.9442, 0.6478], ["O", 0.5131, 0.5598, 0.8577], ["O", 0.6889, 0.7171, 0.7596], ["O", 0.8205, 0.1288, 0.9642], ["O", 0.0441, 0.2227, 0.8625], ["B", 0.0952, 0.9197, 0.6352], ["O", 0.6615, 0.6445, 0.923], ["Ga", 0.1033, 0.6906, 0.7982], ["B", 0.4509, 0.1771, 0.6424], ["O", 0.9887, 0.0081, 0.8801], ["B", 0.7557, 0.6108, 0.9337], ["O", 0.5958, 0.3488, 0.7489], ["O", 0.408, 0.3751, 0.7316], ["O", 0.2458, 0.7785, 0.9199], ["O", 0.4566, 0.1725, 0.6139], ["B", 0.8128, 0.0392, 0.7596], ["O", 0.9349, 0.7759, 0.8898], ["O", 0.4763, 0.0623, 0.8496], ["O", 0.8527, 0.1005, 0.7032], ["O", 0.2153, 0.8534, 0.8165], ["O", 0.5376, 0.6912, 0.664], ["O", 0.8693, 0.1511, 0.7763], ["O", 0.9884, 0.5138, 0.6238], ["B", 0.0604, 0.1508, 0.8842], ["O", 0.5914, 0.9478, 0.8322], ["O", 0.6845, 0.0412, 0.9234], ["O", 0.4027, 0.7622, 0.81], ["B", 0.5448, 0.8452, 0.8132], ["O", 0.6316, 0.8223, 0.796], ["O", 0.1967, 0.568, 0.798], ["O", 0.3987, 0.1551, 0.7312], ["O", 0.6123, 0.0105, 0.6967], ["B", 0.7259, 0.0219, 0.949], ["B", 0.7273, 0.368, 0.7486], ["O", 0.3096, 0.1602, 0.9606], ["O", 0.5413, 0.5178, 0.6939], ["O", 0.1555, 0.045, 0.7157], ["B", 0.5304, 0.7204, 0.6363], ["B", 0.9904, 0.1995, 0.6428], ["O", 0.2958, 0.9413, 0.7094], ["B", 0.4286, 0.2418, 0.901], ["O", 0.1665, 0.5617, 0.8795], ["O", 0.8719, 0.5795, 0.8623], ["B", 0.0884, 0.4669, 0.8991], ["Ga", 0.5448, 0.7124, 0.9409], ["O", 0.0207, 0.0016, 0.9638], ["O", 0.9906, 0.3921, 0.7802], ["B", 0.9026, 0.5029, 0.8435], ["B", 0.8431, 0.318, 0.8776], ["O", 0.3819, 0.57, 0.7176], ["Ga", 0.1861, 0.8225, 0.6803], ["O", 0.0451, 0.4718, 0.9643]]}, "structure_after_r2scan": {"lattice_angstrom": [[9.567, 5.524, 0.0], [-9.567, 5.524, 0.0], [0.0, 0.0, 47.931]], "sites_fractional": [["Ga", 0.005, 0.5062, 0.5853], ["Ga", 0.1704, 0.8396, 0.5838], ["Ga", 0.0019, 0.9979, 0.5849], ["Ga", 0.1565, 0.3254, 0.586], ["Ga", 0.3465, 0.6692, 0.5871], ["Ga", 0.3493, 0.1673, 0.5831], ["Ga", 0.5019, 0.4978, 0.5852], ["Ga", 0.6681, 0.836, 0.584], ["Ga", 0.4962, 0.996, 0.5866], ["Ga", 0.6632, 0.3191, 0.5867], ["Ga", 0.8327, 0.6638, 0.5837], ["Ga", 0.8443, 0.1863, 0.5878], ["N", 0.1767, 0.6723, 0.5741], ["N", 0.3365, 0.9981, 0.5698], ["N", 0.1735, 0.165, 0.5741], ["N", 0.3291, 0.492, 0.5735], ["N", 0.5037, 0.8337, 0.5712], ["N", 0.5082, 0.338, 0.5702], ["N", 0.667, 0.6678, 0.5719], ["N", 0.8379, 0.0068, 0.5741], ["N", 0.6655, 0.1563, 0.5721], ["N", 0.8318, 0.4977, 0.5723], ["N", 0.9984, 0.8309, 0.571], ["N", 0.004, 0.343, 0.5702], ["Ga", 0.1685, 0.6671, 0.5321], ["Ga", 0.3346, 0.9997, 0.5302], ["Ga", 0.1682, 0.167, 0.5317], ["Ga", 0.3324, 0.4987, 0.5321], ["Ga", 0.5001, 0.8339, 0.5312], ["Ga", 0.5022, 0.3347, 0.5305], ["Ga", 0.6664, 0.6665, 0.5311], ["Ga", 0.8335, 0.0018, 0.5321], ["Ga", 0.6661, 0.1647, 0.5317], ["Ga", 0.8324, 0.4988, 0.5316], ["Ga", 0.9997, 0.8328, 0.5307], ["Ga", 0.9998, 0.3343, 0.5306], ["N", 0.0, 0.5, 0.5178], ["N", 0.1667, 0.8333, 0.5178], ["N", 0.0, 0.0, 0.5178], ["N", 0.1667, 0.3333, 0.5178], ["N", 0.3333, 0.6667, 0.5178], ["N", 0.3333, 0.1667, 0.5178], ["N", 0.5, 0.5, 0.5178], ["N", 0.6667, 0.8333, 0.5178], ["N", 0.5, 0.0, 0.5178], ["N", 0.6667, 0.3333, 0.5178], ["N", 0.8333, 0.6667, 0.5178], ["N", 0.8333, 0.1667, 0.5178], ["Ga", 0.0, 0.5, 0.477], ["Ga", 0.1667, 0.8333, 0.477], ["Ga", 0.0, 0.0, 0.477], ["Ga", 0.1667, 0.3333, 0.477], ["Ga", 0.3333, 0.6667, 0.477], ["Ga", 0.3333, 0.1667, 0.477], ["Ga", 0.5, 0.5, 0.477], ["Ga", 0.6667, 0.8333, 0.477], ["Ga", 0.5, 0.0, 0.477], ["Ga", 0.6667, 0.3333, 0.477], ["Ga", 0.8333, 0.6667, 0.477], ["Ga", 0.8333, 0.1667, 0.477], ["N", 0.1667, 0.6667, 0.4637], ["N", 0.3333, 1.0, 0.4637], ["N", 0.1667, 0.1667, 0.4637], ["N", 0.3333, 0.5, 0.4637], ["N", 0.5, 0.8333, 0.4637], ["N", 0.5, 0.3333, 0.4637], ["N", 0.6667, 0.6667, 0.4637], ["N", 0.8333, 1.0, 0.4637], ["N", 0.6667, 0.1667, 0.4637], ["N", 0.8333, 0.5, 0.4637], ["N", 0.0, 0.8333, 0.4637], ["N", 1.0, 0.3333, 0.4637], ["Ga", 0.1667, 0.6667, 0.4228], ["Ga", 0.3333, 1.0, 0.4228], ["Ga", 0.1667, 0.1667, 0.4228], ["Ga", 0.3333, 0.5, 0.4228], ["Ga", 0.5, 0.8333, 0.4228], ["Ga", 0.5, 0.3333, 0.4228], ["Ga", 0.6667, 0.6667, 0.4228], ["Ga", 0.8333, 1.0, 0.4228], ["Ga", 0.6667, 0.1667, 0.4228], ["Ga", 0.8333, 0.5, 0.4228], ["Ga", 0.0, 0.8333, 0.4228], ["Ga", 1.0, 0.3333, 0.4228], ["N", 0.0, 0.5, 0.4095], ["N", 0.1667, 0.8333, 0.4095], ["N", 0.0, 0.0, 0.4095], ["N", 0.1667, 0.3333, 0.4095], ["N", 0.3333, 0.6667, 0.4095], ["N", 0.3333, 0.1667, 0.4095], ["N", 0.5, 0.5, 0.4095], ["N", 0.6667, 0.8333, 0.4095], ["N", 0.5, 0.0, 0.4095], ["N", 0.6667, 0.3333, 0.4095], ["N", 0.8333, 0.6667, 0.4095], ["N", 0.8333, 0.1667, 0.4095], ["Ga", 0.0, 0.5, 0.3686], ["Ga", 0.1667, 0.8333, 0.3686], ["Ga", 0.0, 0.0, 0.3686], ["Ga", 0.1667, 0.3333, 0.3686], ["Ga", 0.3333, 0.6667, 0.3686], ["Ga", 0.3333, 0.1667, 0.3686], ["Ga", 0.5, 0.5, 0.3686], ["Ga", 0.6667, 0.8333, 0.3686], ["Ga", 0.5, 0.0, 0.3686], ["Ga", 0.6667, 0.3333, 0.3686], ["Ga", 0.8333, 0.6667, 0.3686], ["Ga", 0.8333, 0.1667, 0.3686], ["N", 0.1667, 0.6667, 0.3553], ["N", 0.3333, 1.0, 0.3553], ["N", 0.1667, 0.1667, 0.3553], ["N", 0.3333, 0.5, 0.3553], ["N", 0.5, 0.8333, 0.3553], ["N", 0.5, 0.3333, 0.3553], ["N", 0.6667, 0.6667, 0.3553], ["N", 0.8333, 1.0, 0.3553], ["N", 0.6667, 0.1667, 0.3553], ["N", 0.8333, 0.5, 0.3553], ["N", 0.0, 0.8333, 0.3553], ["N", 1.0, 0.3333, 0.3553], ["H", 0.3333, 1.0, 0.334], ["H", 0.1667, 0.1667, 0.334], ["H", 0.3333, 0.5, 0.334], ["H", 0.5, 0.8333, 0.334], ["H", 0.6667, 0.6667, 0.334], ["H", 0.6667, 0.1667, 0.334], ["H", 0.8333, 0.5, 0.334], ["H", 0.0, 0.8333, 0.334], ["H", 1.0, 0.3333, 0.334], ["Ga", 0.0065, 0.496, 0.0005], ["Ga", 0.1674, 0.8278, 0.0026], ["Ga", 0.9982, 0.0012, 0.0021], ["Ga", 0.1605, 0.3319, 0.0015], ["Ga", 0.342, 0.671, 0.9967], ["Ga", 0.3285, 0.1673, 0.0006], ["Ga", 0.4949, 0.5095, 0.0], ["Ga", 0.6637, 0.8369, 0.9994], ["Ga", 0.4916, 0.0077, 0.9983], ["Ga", 0.6631, 0.3365, 0.9997], ["Ga", 0.8316, 0.6642, 0.999], ["Ga", 0.8296, 0.1634, 0.0014], ["N", 0.1698, 0.664, 0.0139], ["N", 0.3265, 0.0007, 0.0143], ["N", 0.1647, 0.168, 0.0141], ["N", 0.3239, 0.4984, 0.0143], ["N", 0.5013, 0.843, 0.0124], ["N", 0.4949, 0.3381, 0.0126], ["N", 0.6709, 0.6711, 0.0127], ["N", 0.8307, 0.9966, 0.0143], ["N", 0.6628, 0.1695, 0.0126], ["N", 0.8382, 0.5019, 0.0121], ["N", 0.998, 0.8303, 0.0126], ["N", 0.9938, 0.3264, 0.0149], ["Ga", 0.1678, 0.6656, 0.0541], ["Ga", 0.3332, 0.0003, 0.0546], ["Ga", 0.1671, 0.1676, 0.0546], ["Ga", 0.3318, 0.5004, 0.0542], ["Ga", 0.4995, 0.8346, 0.0533], ["Ga", 0.4991, 0.3344, 0.0537], ["Ga", 0.6678, 0.6678, 0.0538], ["Ga", 0.8324, 0.9992, 0.0546], ["Ga", 0.6657, 0.1668, 0.0536], ["Ga", 0.8347, 0.5006, 0.0535], ["Ga", 0.9994, 0.8323, 0.054], ["Ga", 0.9994, 0.3325, 0.0548], ["N", 0.0, 0.5, 0.0675], ["N", 0.1667, 0.8333, 0.0675], ["N", 0.0, 0.0, 0.0675], ["N", 0.1667, 0.3333, 0.0675], ["N", 0.3333, 0.6667, 0.0675], ["N", 0.3333, 0.1667, 0.0675], ["N", 0.5, 0.5, 0.0675], ["N", 0.6667, 0.8333, 0.0675], ["N", 0.5, 0.0, 0.0675], ["N", 0.6667, 0.3333, 0.0675], ["N", 0.8333, 0.6667, 0.0675], ["N", 0.8333, 0.1667, 0.0675], ["Ga", 0.0, 0.5, 0.1084], ["Ga", 0.1667, 0.8333, 0.1084], ["Ga", 0.0, 0.0, 0.1084], ["Ga", 0.1667, 0.3333, 0.1084], ["Ga", 0.3333, 0.6667, 0.1084], ["Ga", 0.3333, 0.1667, 0.1084], ["Ga", 0.5, 0.5, 0.1084], ["Ga", 0.6667, 0.8333, 0.1084], ["Ga", 0.5, 0.0, 0.1084], ["Ga", 0.6667, 0.3333, 0.1084], ["Ga", 0.8333, 0.6667, 0.1084], ["Ga", 0.8333, 0.1667, 0.1084], ["N", 0.1667, 0.6667, 0.1217], ["N", 0.3333, 1.0, 0.1217], ["N", 0.1667, 0.1667, 0.1217], ["N", 0.3333, 0.5, 0.1217], ["N", 0.5, 0.8333, 0.1217], ["N", 0.5, 0.3333, 0.1217], ["N", 0.6667, 0.6667, 0.1217], ["N", 0.8333, 1.0, 0.1217], ["N", 0.6667, 0.1667, 0.1217], ["N", 0.8333, 0.5, 0.1217], ["N", 0.0, 0.8333, 0.1217], ["N", 1.0, 0.3333, 0.1217], ["Ga", 0.1667, 0.6667, 0.1626], ["Ga", 0.3333, 1.0, 0.1626], ["Ga", 0.1667, 0.1667, 0.1626], ["Ga", 0.3333, 0.5, 0.1626], ["Ga", 0.5, 0.8333, 0.1626], ["Ga", 0.5, 0.3333, 0.1626], ["Ga", 0.6667, 0.6667, 0.1626], ["Ga", 0.8333, 1.0, 0.1626], ["Ga", 0.6667, 0.1667, 0.1626], ["Ga", 0.8333, 0.5, 0.1626], ["Ga", 0.0, 0.8333, 0.1626], ["Ga", 1.0, 0.3333, 0.1626], ["N", 0.0, 0.5, 0.1759], ["N", 0.1667, 0.8333, 0.1759], ["N", 0.0, 0.0, 0.1759], ["N", 0.1667, 0.3333, 0.1759], ["N", 0.3333, 0.6667, 0.1759], ["N", 0.3333, 0.1667, 0.1759], ["N", 0.5, 0.5, 0.1759], ["N", 0.6667, 0.8333, 0.1759], ["N", 0.5, 0.0, 0.1759], ["N", 0.6667, 0.3333, 0.1759], ["N", 0.8333, 0.6667, 0.1759], ["N", 0.8333, 0.1667, 0.1759], ["Ga", 0.0, 0.5, 0.2167], ["Ga", 0.1667, 0.8333, 0.2167], ["Ga", 0.0, 0.0, 0.2167], ["Ga", 0.1667, 0.3333, 0.2167], ["Ga", 0.3333, 0.6667, 0.2167], ["Ga", 0.3333, 0.1667, 0.2167], ["Ga", 0.5, 0.5, 0.2167], ["Ga", 0.6667, 0.8333, 0.2167], ["Ga", 0.5, 0.0, 0.2167], ["Ga", 0.6667, 0.3333, 0.2167], ["Ga", 0.8333, 0.6667, 0.2167], ["Ga", 0.8333, 0.1667, 0.2167], ["N", 0.1667, 0.6667, 0.2301], ["N", 0.3333, 1.0, 0.2301], ["N", 0.1667, 0.1667, 0.2301], ["N", 0.3333, 0.5, 0.2301], ["N", 0.5, 0.8333, 0.2301], ["N", 0.5, 0.3333, 0.2301], ["N", 0.6667, 0.6667, 0.2301], ["N", 0.8333, 1.0, 0.2301], ["N", 0.6667, 0.1667, 0.2301], ["N", 0.8333, 0.5, 0.2301], ["N", 0.0, 0.8333, 0.2301], ["N", 1.0, 0.3333, 0.2301], ["H", 0.3333, 1.0, 0.2514], ["H", 0.1667, 0.1667, 0.2514], ["H", 0.3333, 0.5, 0.2514], ["H", 0.5, 0.8333, 0.2514], ["H", 0.6667, 0.6667, 0.2514], ["H", 0.6667, 0.1667, 0.2514], ["H", 0.8333, 0.5, 0.2514], ["H", 0.0, 0.8333, 0.2514], ["H", 1.0, 0.3333, 0.2514], ["B", 0.7156, 0.1816, 0.9145], ["O", 0.0637, 0.7234, 0.7638], ["O", 0.8583, 0.3786, 0.8516], ["O", 0.1033, 0.9695, 0.9181], ["O", 0.0091, 0.2283, 0.6152], ["B", 0.2552, 0.7831, 0.9474], ["O", 0.338, 0.8281, 0.6664], ["O", 0.1827, 0.9055, 0.6196], ["O", 0.8701, 0.923, 0.6791], ["O", 0.818, 0.4684, 0.7335], ["Ga", 0.3265, 0.7257, 0.8935], ["B", 0.277, 0.0595, 0.7192], ["B", 0.804, 0.8241, 0.75], ["O", 0.7301, 0.2112, 0.8868], ["O", 0.6983, 0.0231, 0.7416], ["O", 0.3071, 0.3594, 0.6398], ["O", 0.0188, 0.7272, 0.7007], ["O", 0.0073, 0.8112, 0.8473], ["B", 0.1471, 0.8907, 0.8402], ["O", 0.8755, 0.7832, 0.7323], ["B", 0.1374, 0.3227, 0.845], ["O", 0.659, 0.3994, 0.9648], ["O", 0.0882, 0.3438, 0.8204], ["O", 0.6699, 0.8903, 0.9591], ["O", 0.786, 0.4717, 0.6486], ["O", 0.4648, 0.2892, 0.6551], ["O", 0.934, 0.5622, 0.8188], ["B", 0.1129, 0.4193, 0.9496], ["O", 0.9945, 0.958, 0.6245], ["O", 0.3703, 0.7665, 0.7311], ["B", 0.2339, 0.3237, 0.6655], ["Ga", 0.9954, 0.8925, 0.7039], ["O", 0.4262, 0.843, 0.8665], ["O", 0.7685, 0.5088, 0.9238], ["B", 0.321, 0.6407, 0.8095], ["O", 0.4402, 0.6546, 0.7631], ["Ga", 0.4312, 0.8992, 0.7061], ["O", 0.2741, 0.3894, 0.8533], ["O", 0.447, 0.6669, 0.9092], ["O", 0.849, 0.7014, 0.9566], ["O", 0.9556, 0.3803, 0.897], ["B", 0.5946, 0.6124, 0.676], ["O", 0.4291, 0.1529, 0.9202], ["O", 0.8593, 0.0924, 0.6516], ["O", 0.1578, 0.812, 0.9629], ["B", 0.3987, 0.4548, 0.7098], ["B", 0.9321, 0.7232, 0.8681], ["Ga", 0.0278, 0.8524, 0.9476], ["B", 0.4624, 0.3021, 0.7383], ["O", 0.4136, 0.6569, 0.6217], ["O", 0.733, 0.6513, 0.6647], ["O", 0.0899, 0.2374, 0.6629], ["B", 0.7171, 0.3911, 0.9403], ["O", 0.4692, 0.0748, 0.9638], ["B", 0.007, 0.9236, 0.8967], ["O", 0.4505, 0.3747, 0.9125], ["O", 0.3427, 0.7559, 0.9626], ["B", 0.3676, 0.0918, 0.8612], ["O", 0.3822, 0.5696, 0.8194], ["O", 0.147, 0.3203, 0.9617], ["B", 0.4877, 0.9551, 0.8498], ["O", 0.454, 0.9189, 0.6221], ["B", 0.3898, 0.5086, 0.8438], ["O", 0.4045, 0.2164, 0.8746], ["B", 0.8632, 0.2797, 0.7748], ["Ga", 0.5029, 0.5396, 0.8958], ["O", 0.2272, 0.0037, 0.8574], ["B", 0.5739, 0.7381, 0.7717], ["Ga", 0.1484, 0.1606, 0.9415], ["O", 0.7217, 0.274, 0.9342], ["O", 0.441, 0.0675, 0.6573], ["O", 0.7482, 0.2817, 0.7659], ["O", 0.8644, 0.9615, 0.7569], ["B", 0.8564, 0.4279, 0.6304], ["O", 0.7757, 0.3022, 0.6168], ["B", 0.08, 0.4325, 0.8025], ["B", 0.394, 0.6579, 0.736], ["O", 0.8413, 0.6835, 0.6235], ["O", 0.1589, 0.4662, 0.9235], ["O", 0.2885, 0.3602, 0.6903], ["B", 0.7804, 0.5884, 0.6453], ["Ga", 0.944, 0.6476, 0.7363], ["O", 0.4776, 0.6168, 0.9719], ["B", 0.4075, 0.13, 0.948], ["O", 0.1276, 0.2191, 0.9078], ["O", 0.094, 0.9097, 0.6634], ["B", 0.7149, 0.0429, 0.7137], ["O", 0.6647, 0.8133, 0.6242], ["B", 0.8623, 0.0459, 0.6784], ["O", 0.5399, 0.4758, 0.6221], ["B", 0.4407, 0.3795, 0.6392], ["Ga", 0.8212, 0.8338, 0.6436], ["B", 0.4121, 0.9397, 0.6468], ["O", 0.5095, 0.5662, 0.8589], ["O", 0.675, 0.7241, 0.7577], ["O", 0.8285, 0.1366, 0.964], ["O", 0.042, 0.2211, 0.8619], ["B", 0.0939, 0.9243, 0.6353], ["O", 0.6601, 0.6495, 0.9239], ["Ga", 0.0811, 0.6949, 0.7994], ["B", 0.4626, 0.1799, 0.6419], ["O", 0.977, 0.0088, 0.8822], ["B", 0.7567, 0.618, 0.934], ["O", 0.5873, 0.3502, 0.7517], ["O", 0.4053, 0.3824, 0.7336], ["O", 0.2536, 0.7926, 0.9199], ["O", 0.4701, 0.179, 0.6131], ["B", 0.8087, 0.0468, 0.7591], ["O", 0.9292, 0.7794, 0.894], ["O", 0.4691, 0.0683, 0.852], ["O", 0.8487, 0.1004, 0.7024], ["O", 0.1952, 0.8569, 0.8178], ["O", 0.5385, 0.6871, 0.6641], ["O", 0.8698, 0.1589, 0.776], ["O", 0.992, 0.5133, 0.6238], ["B", 0.0542, 0.153, 0.8847], ["O", 0.5807, 0.9621, 0.8291], ["O", 0.6914, 0.0509, 0.9233], ["O", 0.3892, 0.7797, 0.8066], ["B", 0.5318, 0.8612, 0.8096], ["O", 0.6173, 0.8369, 0.7925], ["O", 0.1786, 0.5776, 0.803], ["O", 0.3953, 0.1614, 0.7308], ["O", 0.608, 0.0039, 0.6956], ["B", 0.7321, 0.0308, 0.9489], ["B", 0.719, 0.37, 0.7504], ["O", 0.3093, 0.1634, 0.9606], ["O", 0.5399, 0.516, 0.6948], ["O", 0.1493, 0.0467, 0.7165], ["B", 0.5305, 0.7162, 0.6364], ["B", 0.9924, 0.1913, 0.6427], ["O", 0.2947, 0.9499, 0.7083], ["B", 0.4273, 0.2508, 0.9018], ["O", 0.1712, 0.5716, 0.8798], ["O", 0.8633, 0.5829, 0.8656], ["B", 0.095, 0.475, 0.8992], ["Ga", 0.5465, 0.7219, 0.9411], ["O", 0.0212, 0.0046, 0.9639], ["O", 0.9822, 0.3998, 0.7826], ["B", 0.8886, 0.5117, 0.8443], ["B", 0.8497, 0.3277, 0.8776], ["O", 0.3705, 0.5658, 0.7158], ["Ga", 0.1799, 0.8223, 0.6811], ["O", 0.0519, 0.4779, 0.9646]]}, "definitions": "The barrier for holes is the channel's valence edge less the insulator's, and that for electrons is the insulator's conduction edge less the channel's. By our own rule, the glass's valence edge passes over one filled level for every 20 anions, which in oxides usually puts it 0.2 to 0.7 eV under the highest, and with nitrogen can put it further. Its conduction edge passes over up to as many empty levels that are spread over fewer than ten atoms.", "run_times": ["r²SCAN and HSE06 on the channel's crystal (4 atoms): 11 s on 16 vCPUs (Intel Xeon).", "melt, quench and vibrations of the glass with PET-MAD, 6 runs (125 atoms): 2,981 to 3,086 s each on 4 vCPUs (AMD EPYC).", "r²SCAN relaxation of the glass in the DFT code, 6 runs (125 atoms): 548 to 1,232 s each on 16 vCPUs (AMD EPYC, Intel Xeon).", "levels of the glass in the DFT code, once with HSE06 and twice with dielectric-dependent PBE0, 6 runs (125 atoms): 271 to 444 s each on 16 vCPUs (AMD EPYC).", "melt and quench of the insulator on the channel with PET-MAD, 10 runs (312 atoms): 789 to 1,747 s each on 16 vCPUs (AMD EPYC, Intel Xeon).", "r²SCAN relaxation of the stack in the DFT code, 10 runs (402 atoms): 391 to 982 s each on 16 vCPUs (AMD EPYC, Intel Xeon)."]}